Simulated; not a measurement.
{"material": "amorphous Ti₁O₁.₇₁N₀.₁₉ on GaN", "family": "amorphous insulators on GaN and silicon carbide", "design": {"channel": "GaN", "host": "Ti", "guest": null, "share": 0.3, "nitrogen": 0.1}, "what": "one periodic stack of amorphous Ti₁O₁.₇₁N₀.₁₉ and GaN(0001), with two interfaces", "formula": "Ga120Ti38H18N128O73", "method": "Quenched from the melt with the learned potential PET-MAD, and partly relaxed in r²SCAN with the channel's inner planes held. The barriers use this stack's line-up, HSE06 edges for the channel, and dielectric-dependent PBE0 edges for the vibrating glass. The channel is two mirrored halves, whose backs are capped with hydrogen and face each other across a gap.", "check_against_measurements": {"summary": "Barriers for holes were compared with 18 photoemission values from three groups, mostly of simple oxides on GaN. A change of insulator within one group's values was 0.63 eV off, against 1.03 eV for predicting no change, but among the metal oxides alone it was hardly better than predicting no change. Barriers for electrons failed the same check (1.6 eV off, no better than no change), and oxynitrides, the interface's own dipole and the other properties are unchecked.", "properties": {"barrier for holes": {"bar": "missed, with an error in a change of 0.63 eV, where 0.5 was allowed and predicting no change gives 1.03", "least_change_taken_as_resolved": "0.65 eV"}}, "failed": {"barrier for electrons": "an error in a change of 1.63 eV, against a bar of 0.50 and 1.60 for predicting no change"}}, "known_limit": "Against 12 measured cases on GaN and SiC, ten of this method's conduction edges were within about 0.8 eV, as often high as low. MgO's was about 3 eV too low, and that of an oxide of Al and Ti 1.5 eV too high. So a change in the barrier for electrons between insulators was no better than predicting none.", "caveats": ["By our own rule, a cell is partly crystallised if its cations' strongest Bragg peak is over half a perfect crystal's. Glassy ones have 0.15 to 0.4 of it, and some lie between.", "The hybrid's gaps of these glasses can miss those of real films by about 2 eV either way. Silica's is 9.9 eV against a measured 8.9 (Afanas'ev and Stesmans, 2000), and MgO's barriers on GaN are 2.3 eV for holes and 0.1 for electrons, against a measured 1.2 and 2.8 (Supardan and colleagues, 2019)."], "against_photoemission": "This very pair wasn't compared. In the check's TiO₂ on GaN, the insulator's conduction edge over the channel's valence edge is 0.53 eV above one group's measured value, and the barrier for holes is 0.34 eV above one group's measured value. Nitrogen moves the valence edge, and this design may miss by another amount.", "quench_ps": 13.8, "partly_crystallised": false, "strongest_bragg_peak_of_the_cations": 0.217, "barriers_ev": {"electrons": 0.367, "holes": 0.393}, "r2scan_gap_at_one_k_point_ev": 2.006, "largest_force_left_ev_angstrom": 0.225, "structure_from_learned_potential": {"lattice_angstrom": [[9.567, 5.524, 0.0], [-9.567, 5.524, 0.0], [0.0, 0.0, 45.834]], "sites_fractional": [["Ga", 0.9966, 0.4999, 0.6127], ["Ga", 0.164, 0.8358, 0.6133], ["Ga", 0.0001, 0.0025, 0.6126], ["Ga", 0.1642, 0.3359, 0.6105], ["Ga", 0.3321, 0.6711, 0.6144], ["Ga", 0.3304, 0.1732, 0.613], ["Ga", 0.4962, 0.5042, 0.6126], ["Ga", 0.6668, 0.8372, 0.612], ["Ga", 0.4968, 0.0024, 0.6102], ["Ga", 0.6613, 0.336, 0.6105], ["Ga", 0.8326, 0.6686, 0.6097], ["Ga", 0.8257, 0.168, 0.6115], ["N", 0.1634, 0.6679, 0.5995], ["N", 0.3281, 0.0039, 0.5987], ["N", 0.1636, 0.1686, 0.5981], ["N", 0.3301, 0.5052, 0.5981], ["N", 0.4987, 0.8346, 0.5981], ["N", 0.4954, 0.3371, 0.5976], ["N", 0.6651, 0.6692, 0.5981], ["N", 0.8345, 0.0042, 0.5986], ["N", 0.6603, 0.1697, 0.5967], ["N", 0.8319, 0.4994, 0.5974], ["N", 0.0009, 0.8374, 0.5975], ["N", 0.9945, 0.3339, 0.5981], ["Ga", 0.1665, 0.6668, 0.5563], ["Ga", 0.3321, 0.0007, 0.5559], ["Ga", 0.1664, 0.1665, 0.5556], ["Ga", 0.3333, 0.5012, 0.5557], ["Ga", 0.4996, 0.8328, 0.5556], ["Ga", 0.499, 0.3336, 0.5555], ["Ga", 0.666, 0.6667, 0.5555], ["Ga", 0.8339, 0.0006, 0.5558], ["Ga", 0.6659, 0.1671, 0.5548], ["Ga", 0.8336, 0.4995, 0.5551], ["Ga", 0.001, 0.8344, 0.5553], ["Ga", 0.999, 0.3335, 0.5555], ["N", 0.0, 0.5, 0.5415], ["N", 0.1667, 0.8333, 0.5415], ["N", 0.0, 0.0, 0.5415], ["N", 0.1667, 0.3333, 0.5415], ["N", 0.3333, 0.6667, 0.5415], ["N", 0.3333, 0.1667, 0.5415], ["N", 0.5, 0.5, 0.5415], ["N", 0.6667, 0.8333, 0.5415], ["N", 0.5, 0.0, 0.5415], ["N", 0.6667, 0.3333, 0.5415], ["N", 0.8333, 0.6667, 0.5415], ["N", 0.8333, 0.1667, 0.5415], ["Ga", 0.0, 0.5, 0.4988], ["Ga", 0.1667, 0.8333, 0.4988], ["Ga", 0.0, 0.0, 0.4988], ["Ga", 0.1667, 0.3333, 0.4988], ["Ga", 0.3333, 0.6667, 0.4988], ["Ga", 0.3333, 0.1667, 0.4988], ["Ga", 0.5, 0.5, 0.4988], ["Ga", 0.6667, 0.8333, 0.4988], ["Ga", 0.5, 0.0, 0.4988], ["Ga", 0.6667, 0.3333, 0.4988], ["Ga", 0.8333, 0.6667, 0.4988], ["Ga", 0.8333, 0.1667, 0.4988], ["N", 0.1667, 0.6667, 0.4849], ["N", 0.3333, 1.0, 0.4849], ["N", 0.1667, 0.1667, 0.4849], ["N", 0.3333, 0.5, 0.4849], ["N", 0.5, 0.8333, 0.4849], ["N", 0.5, 0.3333, 0.4849], ["N", 0.6667, 0.6667, 0.4849], ["N", 0.8333, 1.0, 0.4849], ["N", 0.6667, 0.1667, 0.4849], ["N", 0.8333, 0.5, 0.4849], ["N", 0.0, 0.8333, 0.4849], ["N", 1.0, 0.3333, 0.4849], ["Ga", 0.1667, 0.6667, 0.4422], ["Ga", 0.3333, 1.0, 0.4422], ["Ga", 0.1667, 0.1667, 0.4422], ["Ga", 0.3333, 0.5, 0.4422], ["Ga", 0.5, 0.8333, 0.4422], ["Ga", 0.5, 0.3333, 0.4422], ["Ga", 0.6667, 0.6667, 0.4422], ["Ga", 0.8333, 1.0, 0.4422], ["Ga", 0.6667, 0.1667, 0.4422], ["Ga", 0.8333, 0.5, 0.4422], ["Ga", 0.0, 0.8333, 0.4422], ["Ga", 1.0, 0.3333, 0.4422], ["N", 0.0, 0.5, 0.4282], ["N", 0.1667, 0.8333, 0.4282], ["N", 0.0, 0.0, 0.4282], ["N", 0.1667, 0.3333, 0.4282], ["N", 0.3333, 0.6667, 0.4282], ["N", 0.3333, 0.1667, 0.4282], ["N", 0.5, 0.5, 0.4282], ["N", 0.6667, 0.8333, 0.4282], ["N", 0.5, 0.0, 0.4282], ["N", 0.6667, 0.3333, 0.4282], ["N", 0.8333, 0.6667, 0.4282], ["N", 0.8333, 0.1667, 0.4282], ["Ga", 0.0, 0.5, 0.3855], ["Ga", 0.1667, 0.8333, 0.3855], ["Ga", 0.0, 0.0, 0.3855], ["Ga", 0.1667, 0.3333, 0.3855], ["Ga", 0.3333, 0.6667, 0.3855], ["Ga", 0.3333, 0.1667, 0.3855], ["Ga", 0.5, 0.5, 0.3855], ["Ga", 0.6667, 0.8333, 0.3855], ["Ga", 0.5, 0.0, 0.3855], ["Ga", 0.6667, 0.3333, 0.3855], ["Ga", 0.8333, 0.6667, 0.3855], ["Ga", 0.8333, 0.1667, 0.3855], ["N", 0.1667, 0.6667, 0.3715], ["N", 0.3333, 1.0, 0.3715], ["N", 0.1667, 0.1667, 0.3715], ["N", 0.3333, 0.5, 0.3715], ["N", 0.5, 0.8333, 0.3715], ["N", 0.5, 0.3333, 0.3715], ["N", 0.6667, 0.6667, 0.3715], ["N", 0.8333, 1.0, 0.3715], ["N", 0.6667, 0.1667, 0.3715], ["N", 0.8333, 0.5, 0.3715], ["N", 0.0, 0.8333, 0.3715], ["N", 1.0, 0.3333, 0.3715], ["H", 0.3333, 1.0, 0.3493], ["H", 0.1667, 0.1667, 0.3493], ["H", 0.3333, 0.5, 0.3493], ["H", 0.5, 0.8333, 0.3493], ["H", 0.6667, 0.6667, 0.3493], ["H", 0.6667, 0.1667, 0.3493], ["H", 0.8333, 0.5, 0.3493], ["H", 0.0, 0.8333, 0.3493], ["H", 1.0, 0.3333, 0.3493], ["Ga", 0.0019, 0.5017, 0.999], ["Ga", 0.1625, 0.8323, 0.9984], ["Ga", 0.9952, 0.9986, 0.0011], ["Ga", 0.1652, 0.3392, 0.0018], ["Ga", 0.3335, 0.6712, 0.9974], ["Ga", 0.3287, 0.1666, 0.0012], ["Ga", 0.4918, 0.4948, 0.0024], ["Ga", 0.6618, 0.828, 0.0036], ["Ga", 0.5015, 0.0004, 0.0006], ["Ga", 0.6612, 0.329, 0.9985], ["Ga", 0.8298, 0.6635, 0.0001], ["Ga", 0.8352, 0.1686, 0.0009], ["N", 0.1671, 0.6699, 0.0133], ["N", 0.3315, 0.9993, 0.0128], ["N", 0.1615, 0.1676, 0.0139], ["N", 0.3321, 0.506, 0.015], ["N", 0.4965, 0.8326, 0.0149], ["N", 0.4971, 0.3308, 0.0148], ["N", 0.6628, 0.6606, 0.0153], ["N", 0.8289, 0.9979, 0.0145], ["N", 0.6679, 0.1671, 0.0138], ["N", 0.8309, 0.4959, 0.0123], ["N", 0.9967, 0.8325, 0.0144], ["N", 0.9985, 0.3358, 0.0149], ["Ga", 0.1673, 0.6673, 0.0559], ["Ga", 0.3327, 0.9991, 0.0561], ["Ga", 0.166, 0.1669, 0.0568], ["Ga", 0.3335, 0.5019, 0.057], ["Ga", 0.4984, 0.8325, 0.057], ["Ga", 0.5004, 0.3331, 0.057], ["Ga", 0.6667, 0.6655, 0.0574], ["Ga", 0.8331, 0.0001, 0.0571], ["Ga", 0.667, 0.167, 0.0565], ["Ga", 0.8332, 0.4991, 0.0558], ["Ga", 0.9999, 0.8329, 0.0566], ["Ga", 1.0, 0.3343, 0.057], ["N", 0.0, 0.5, 0.0706], ["N", 0.1667, 0.8333, 0.0706], ["N", 0.0, 0.0, 0.0706], ["N", 0.1667, 0.3333, 0.0706], ["N", 0.3333, 0.6667, 0.0706], ["N", 0.3333, 0.1667, 0.0706], ["N", 0.5, 0.5, 0.0706], ["N", 0.6667, 0.8333, 0.0706], ["N", 0.5, 0.0, 0.0706], ["N", 0.6667, 0.3333, 0.0706], ["N", 0.8333, 0.6667, 0.0706], ["N", 0.8333, 0.1667, 0.0706], ["Ga", 0.0, 0.5, 0.1133], ["Ga", 0.1667, 0.8333, 0.1133], ["Ga", 0.0, 0.0, 0.1133], ["Ga", 0.1667, 0.3333, 0.1133], ["Ga", 0.3333, 0.6667, 0.1133], ["Ga", 0.3333, 0.1667, 0.1133], ["Ga", 0.5, 0.5, 0.1133], ["Ga", 0.6667, 0.8333, 0.1133], ["Ga", 0.5, 0.0, 0.1133], ["Ga", 0.6667, 0.3333, 0.1133], ["Ga", 0.8333, 0.6667, 0.1133], ["Ga", 0.8333, 0.1667, 0.1133], ["N", 0.1667, 0.6667, 0.1273], ["N", 0.3333, 1.0, 0.1273], ["N", 0.1667, 0.1667, 0.1273], ["N", 0.3333, 0.5, 0.1273], ["N", 0.5, 0.8333, 0.1273], ["N", 0.5, 0.3333, 0.1273], ["N", 0.6667, 0.6667, 0.1273], ["N", 0.8333, 1.0, 0.1273], ["N", 0.6667, 0.1667, 0.1273], ["N", 0.8333, 0.5, 0.1273], ["N", 0.0, 0.8333, 0.1273], ["N", 1.0, 0.3333, 0.1273], ["Ga", 0.1667, 0.6667, 0.17], ["Ga", 0.3333, 1.0, 0.17], ["Ga", 0.1667, 0.1667, 0.17], ["Ga", 0.3333, 0.5, 0.17], ["Ga", 0.5, 0.8333, 0.17], ["Ga", 0.5, 0.3333, 0.17], ["Ga", 0.6667, 0.6667, 0.17], ["Ga", 0.8333, 1.0, 0.17], ["Ga", 0.6667, 0.1667, 0.17], ["Ga", 0.8333, 0.5, 0.17], ["Ga", 0.0, 0.8333, 0.17], ["Ga", 1.0, 0.3333, 0.17], ["N", 0.0, 0.5, 0.184], ["N", 0.1667, 0.8333, 0.184], ["N", 0.0, 0.0, 0.184], ["N", 0.1667, 0.3333, 0.184], ["N", 0.3333, 0.6667, 0.184], ["N", 0.3333, 0.1667, 0.184], ["N", 0.5, 0.5, 0.184], ["N", 0.6667, 0.8333, 0.184], ["N", 0.5, 0.0, 0.184], ["N", 0.6667, 0.3333, 0.184], ["N", 0.8333, 0.6667, 0.184], ["N", 0.8333, 0.1667, 0.184], ["Ga", 0.0, 0.5, 0.2267], ["Ga", 0.1667, 0.8333, 0.2267], ["Ga", 0.0, 0.0, 0.2267], ["Ga", 0.1667, 0.3333, 0.2267], ["Ga", 0.3333, 0.6667, 0.2267], ["Ga", 0.3333, 0.1667, 0.2267], ["Ga", 0.5, 0.5, 0.2267], ["Ga", 0.6667, 0.8333, 0.2267], ["Ga", 0.5, 0.0, 0.2267], ["Ga", 0.6667, 0.3333, 0.2267], ["Ga", 0.8333, 0.6667, 0.2267], ["Ga", 0.8333, 0.1667, 0.2267], ["N", 0.1667, 0.6667, 0.2406], ["N", 0.3333, 1.0, 0.2406], ["N", 0.1667, 0.1667, 0.2406], ["N", 0.3333, 0.5, 0.2406], ["N", 0.5, 0.8333, 0.2406], ["N", 0.5, 0.3333, 0.2406], ["N", 0.6667, 0.6667, 0.2406], ["N", 0.8333, 1.0, 0.2406], ["N", 0.6667, 0.1667, 0.2406], ["N", 0.8333, 0.5, 0.2406], ["N", 0.0, 0.8333, 0.2406], ["N", 1.0, 0.3333, 0.2406], ["H", 0.3333, 1.0, 0.2629], ["H", 0.1667, 0.1667, 0.2629], ["H", 0.3333, 0.5, 0.2629], ["H", 0.5, 0.8333, 0.2629], ["H", 0.6667, 0.6667, 0.2629], ["H", 0.6667, 0.1667, 0.2629], ["H", 0.8333, 0.5, 0.2629], ["H", 0.0, 0.8333, 0.2629], ["H", 1.0, 0.3333, 0.2629], ["N", 0.7109, 0.4645, 0.7531], ["Ti", 0.3202, 0.4086, 0.7332], ["Ti", 0.1056, 0.3108, 0.8906], ["O", 0.9792, 0.2727, 0.7005], ["O", 0.9193, 0.4127, 0.7398], ["O", 0.2419, 0.7811, 0.7145], ["O", 0.908, 0.1811, 0.8962], ["O", 0.4601, 0.4745, 0.7081], ["O", 0.1757, 0.3745, 0.797], ["O", 0.1963, 0.2367, 0.7129], ["N", 0.3355, 0.6911, 0.6562], ["Ti", 0.7977, 0.7423, 0.7809], ["O", 0.2557, 0.7834, 0.8779], ["O", 0.9736, 0.9828, 0.9599], ["O", 0.215, 0.9217, 0.7597], ["O", 0.6083, 0.3445, 0.8588], ["O", 0.9208, 0.8372, 0.9056], ["O", 0.5031, 0.1357, 0.755], ["O", 0.7413, 0.9657, 0.9243], ["Ti", 0.5166, 0.8485, 0.9409], ["Ti", 0.4139, 0.5955, 0.6797], ["O", 0.6759, 0.6972, 0.7506], ["O", 0.9226, 0.8733, 0.8479], ["O", 0.1779, 0.8436, 0.655], ["Ti", 0.8224, 0.9394, 0.8267], ["Ti", 0.6069, 0.4633, 0.834], ["O", 0.1431, 0.3334, 0.6502], ["Ti", 0.4059, 0.9608, 0.8812], ["O", 0.8102, 0.1462, 0.7598], ["Ti", 0.7648, 0.778, 0.882], ["O", 0.0442, 0.5092, 0.9599], ["O", 0.1556, 0.5551, 0.834], ["O", 0.899, 0.1216, 0.8198], ["Ti", 0.2182, 0.5642, 0.7949], ["O", 0.8693, 0.3836, 0.799], ["N", 0.871, 0.6693, 0.6496], ["Ti", 0.6421, 0.1059, 0.6773], ["Ti", 0.6379, 0.6381, 0.9458], ["O", 0.4798, 0.9963, 0.6503], ["N", 0.4974, 0.8714, 0.7563], ["O", 0.0938, 0.4816, 0.8982], ["O", 0.7331, 0.0382, 0.702], ["O", 0.4672, 0.9817, 0.7015], ["O", 0.4306, 0.4325, 0.8298], ["Ti", 0.5122, 0.3785, 0.6747], ["O", 0.4822, 0.484, 0.9612], ["O", 0.6246, 0.7841, 0.9638], ["O", 0.645, 0.1137, 0.8126], ["O", 0.3217, 0.181, 0.9609], ["Ti", 0.7625, 0.6091, 0.7275], ["O", 0.4464, 0.3191, 0.9157], ["Ti", 0.2436, 0.1376, 0.6901], ["O", 0.388, 0.0445, 0.8462], ["Ti", 0.1891, 0.5271, 0.9397], ["Ti", 0.5591, 0.1779, 0.8376], ["O", 0.0193, 0.9841, 0.6531], ["O", 0.7237, 0.6296, 0.8578], ["O", 0.2164, 0.1267, 0.8083], ["Ti", 0.3312, 0.8439, 0.6733], ["O", 0.6234, 0.6751, 0.9087], ["O", 0.5134, 0.8906, 0.9016], ["Ti", 0.4107, 0.9543, 0.7405], ["Ti", 0.5373, 0.3066, 0.7653], ["Ti", 0.1015, 0.7975, 0.7288], ["O", 0.2435, 0.4985, 0.7012], ["O", 0.8353, 0.8098, 0.6996], ["O", 0.3929, 0.6996, 0.8036], ["O", 0.6864, 0.8547, 0.6518], ["N", 0.7215, 0.9079, 0.8622], ["N", 0.8137, 0.6736, 0.9589], ["O", 0.8895, 0.1812, 0.9621], ["O", 0.3344, 0.2119, 0.6529], ["O", 0.3908, 0.3356, 0.7607], ["O", 0.0896, 0.8107, 0.8178], ["O", 0.9304, 0.7112, 0.7551], ["Ti", 0.7126, 0.03, 0.8879], ["O", 0.9494, 0.9194, 0.789], ["Ti", 0.8351, 0.2339, 0.7241], ["O", 0.538, 0.7432, 0.7016], ["O", 0.5185, 0.9884, 0.9605], ["Ti", 0.5049, 0.7286, 0.7717], ["Ti", 0.924, 0.7105, 0.8384], ["O", 0.6143, 0.1093, 0.8717], ["Ti", 0.0896, 0.4097, 0.6766], ["N", 0.4828, 0.5072, 0.6536], ["Ti", 0.8152, 0.1976, 0.7969], ["Ti", 0.1248, 0.6101, 0.8679], ["Ti", 0.9743, 0.8251, 0.943], ["Ti", 0.9235, 0.0951, 0.9347], ["O", 0.1257, 0.8321, 0.959], ["O", 0.6875, 0.8027, 0.801], ["O", 0.1589, 0.2826, 0.8563], ["Ti", 0.8375, 0.5176, 0.6707], ["O", 0.6584, 0.3667, 0.6509], ["O", 0.1221, 0.1955, 0.9193], ["O", 0.1252, 0.9421, 0.7046], ["O", 0.3449, 0.5612, 0.7573], ["O", 0.7717, 0.1611, 0.6493], ["O", 0.9814, 0.4792, 0.6553], ["Ti", 0.9788, 0.8294, 0.6737], ["Ti", 0.2479, 0.301, 0.8209], ["O", 0.5668, 0.3133, 0.8057], ["O", 0.7131, 0.2596, 0.7005], ["Ti", 0.1326, 0.9534, 0.7932], ["O", 0.9501, 0.6543, 0.7026], ["N", 0.3426, 0.6895, 0.9546], ["Ti", 0.3088, 0.3341, 0.9354], ["O", 0.6176, 0.284, 0.9598], ["O", 0.2857, 0.448, 0.9105], ["O", 0.3811, 0.0424, 0.9115], ["O", 0.4176, 0.2187, 0.7021], ["O", 0.1994, 0.3827, 0.9625], ["Ti", 0.9077, 0.5083, 0.7695], ["O", 0.7934, 0.6068, 0.8075], ["Ti", 0.71, 0.8684, 0.6896], ["O", 0.6882, 0.4999, 0.6947], ["O", 0.1029, 0.6131, 0.7752], ["O", 0.9633, 0.6169, 0.8643], ["Ti", 0.4643, 0.1937, 0.9372]]}, "structure_after_r2scan": {"lattice_angstrom": [[9.567, 5.524, 0.0], [-9.567, 5.524, 0.0], [0.0, 0.0, 45.834]], "sites_fractional": [["Ga", 0.0016, 0.4987, 0.6129], ["Ga", 0.1687, 0.8348, 0.6132], ["Ga", 0.0032, 0.0007, 0.6123], ["Ga", 0.169, 0.3369, 0.6104], ["Ga", 0.3372, 0.6702, 0.6146], ["Ga", 0.3341, 0.1731, 0.6138], ["Ga", 0.5011, 0.504, 0.6124], ["Ga", 0.6707, 0.8362, 0.6119], ["Ga", 0.5008, 0.0025, 0.6106], ["Ga", 0.6663, 0.3357, 0.6105], ["Ga", 0.8374, 0.6683, 0.6102], ["Ga", 0.8291, 0.1662, 0.6113], ["N", 0.1681, 0.6671, 0.5996], ["N", 0.3322, 0.0044, 0.5989], ["N", 0.1676, 0.1687, 0.5985], ["N", 0.3355, 0.5056, 0.5978], ["N", 0.5029, 0.8351, 0.5983], ["N", 0.4993, 0.3359, 0.5979], ["N", 0.67, 0.669, 0.598], ["N", 0.8379, 0.003, 0.5983], ["N", 0.664, 0.1691, 0.5968], ["N", 0.8368, 0.4993, 0.5975], ["N", 0.0051, 0.8364, 0.5974], ["N", 0.9984, 0.3327, 0.5982], ["Ga", 0.1671, 0.6667, 0.5564], ["Ga", 0.3327, 0.0009, 0.5561], ["Ga", 0.167, 0.1666, 0.5558], ["Ga", 0.3342, 0.5017, 0.5556], ["Ga", 0.5, 0.8329, 0.5558], ["Ga", 0.4994, 0.3334, 0.5556], ["Ga", 0.6668, 0.6668, 0.5555], ["Ga", 0.8342, 0.0003, 0.5557], ["Ga", 0.6661, 0.167, 0.5549], ["Ga", 0.8342, 0.4997, 0.5552], ["Ga", 0.0013, 0.8341, 0.5553], ["Ga", 0.9995, 0.3335, 0.5556], ["N", 0.0, 0.5, 0.5415], ["N", 0.1667, 0.8333, 0.5415], ["N", 0.0, 0.0, 0.5415], ["N", 0.1667, 0.3333, 0.5415], ["N", 0.3333, 0.6667, 0.5415], ["N", 0.3333, 0.1667, 0.5415], ["N", 0.5, 0.5, 0.5415], ["N", 0.6667, 0.8333, 0.5415], ["N", 0.5, 0.0, 0.5415], ["N", 0.6667, 0.3333, 0.5415], ["N", 0.8333, 0.6667, 0.5415], ["N", 0.8333, 0.1667, 0.5415], ["Ga", 0.0, 0.5, 0.4988], ["Ga", 0.1667, 0.8333, 0.4988], ["Ga", 0.0, 0.0, 0.4988], ["Ga", 0.1667, 0.3333, 0.4988], ["Ga", 0.3333, 0.6667, 0.4988], ["Ga", 0.3333, 0.1667, 0.4988], ["Ga", 0.5, 0.5, 0.4988], ["Ga", 0.6667, 0.8333, 0.4988], ["Ga", 0.5, 0.0, 0.4988], ["Ga", 0.6667, 0.3333, 0.4988], ["Ga", 0.8333, 0.6667, 0.4988], ["Ga", 0.8333, 0.1667, 0.4988], ["N", 0.1667, 0.6667, 0.4849], ["N", 0.3333, 1.0, 0.4849], ["N", 0.1667, 0.1667, 0.4849], ["N", 0.3333, 0.5, 0.4849], ["N", 0.5, 0.8333, 0.4849], ["N", 0.5, 0.3333, 0.4849], ["N", 0.6667, 0.6667, 0.4849], ["N", 0.8333, 1.0, 0.4849], ["N", 0.6667, 0.1667, 0.4849], ["N", 0.8333, 0.5, 0.4849], ["N", 0.0, 0.8333, 0.4849], ["N", 1.0, 0.3333, 0.4849], ["Ga", 0.1667, 0.6667, 0.4422], ["Ga", 0.3333, 1.0, 0.4422], ["Ga", 0.1667, 0.1667, 0.4422], ["Ga", 0.3333, 0.5, 0.4422], ["Ga", 0.5, 0.8333, 0.4422], ["Ga", 0.5, 0.3333, 0.4422], ["Ga", 0.6667, 0.6667, 0.4422], ["Ga", 0.8333, 1.0, 0.4422], ["Ga", 0.6667, 0.1667, 0.4422], ["Ga", 0.8333, 0.5, 0.4422], ["Ga", 0.0, 0.8333, 0.4422], ["Ga", 1.0, 0.3333, 0.4422], ["N", 0.0, 0.5, 0.4282], ["N", 0.1667, 0.8333, 0.4282], ["N", 0.0, 0.0, 0.4282], ["N", 0.1667, 0.3333, 0.4282], ["N", 0.3333, 0.6667, 0.4282], ["N", 0.3333, 0.1667, 0.4282], ["N", 0.5, 0.5, 0.4282], ["N", 0.6667, 0.8333, 0.4282], ["N", 0.5, 0.0, 0.4282], ["N", 0.6667, 0.3333, 0.4282], ["N", 0.8333, 0.6667, 0.4282], ["N", 0.8333, 0.1667, 0.4282], ["Ga", 0.0, 0.5, 0.3855], ["Ga", 0.1667, 0.8333, 0.3855], ["Ga", 0.0, 0.0, 0.3855], ["Ga", 0.1667, 0.3333, 0.3855], ["Ga", 0.3333, 0.6667, 0.3855], ["Ga", 0.3333, 0.1667, 0.3855], ["Ga", 0.5, 0.5, 0.3855], ["Ga", 0.6667, 0.8333, 0.3855], ["Ga", 0.5, 0.0, 0.3855], ["Ga", 0.6667, 0.3333, 0.3855], ["Ga", 0.8333, 0.6667, 0.3855], ["Ga", 0.8333, 0.1667, 0.3855], ["N", 0.1667, 0.6667, 0.3715], ["N", 0.3333, 1.0, 0.3715], ["N", 0.1667, 0.1667, 0.3715], ["N", 0.3333, 0.5, 0.3715], ["N", 0.5, 0.8333, 0.3715], ["N", 0.5, 0.3333, 0.3715], ["N", 0.6667, 0.6667, 0.3715], ["N", 0.8333, 1.0, 0.3715], ["N", 0.6667, 0.1667, 0.3715], ["N", 0.8333, 0.5, 0.3715], ["N", 0.0, 0.8333, 0.3715], ["N", 1.0, 0.3333, 0.3715], ["H", 0.3333, 1.0, 0.3493], ["H", 0.1667, 0.1667, 0.3493], ["H", 0.3333, 0.5, 0.3493], ["H", 0.5, 0.8333, 0.3493], ["H", 0.6667, 0.6667, 0.3493], ["H", 0.6667, 0.1667, 0.3493], ["H", 0.8333, 0.5, 0.3493], ["H", 0.0, 0.8333, 0.3493], ["H", 1.0, 0.3333, 0.3493], ["Ga", 0.002, 0.499, 0.9988], ["Ga", 0.1639, 0.83, 0.9993], ["Ga", 0.9986, 0.9972, 0.001], ["Ga", 0.1661, 0.3363, 0.0012], ["Ga", 0.3312, 0.6671, 0.9981], ["Ga", 0.3307, 0.1655, 0.0014], ["Ga", 0.4943, 0.4946, 0.0018], ["Ga", 0.6627, 0.8297, 0.0026], ["Ga", 0.5001, 0.0008, 0.0015], ["Ga", 0.6637, 0.3281, 0.9985], ["Ga", 0.8306, 0.664, 0.0003], ["Ga", 0.8364, 0.1651, 0.9993], ["N", 0.1663, 0.6663, 0.0138], ["N", 0.3306, 0.998, 0.0138], ["N", 0.164, 0.1669, 0.014], ["N", 0.3329, 0.5031, 0.0147], ["N", 0.4965, 0.8318, 0.0146], ["N", 0.4995, 0.3309, 0.0146], ["N", 0.6627, 0.6623, 0.0148], ["N", 0.8314, 0.9963, 0.0141], ["N", 0.6702, 0.1655, 0.0137], ["N", 0.8323, 0.496, 0.0123], ["N", 0.9983, 0.8312, 0.0146], ["N", 0.9985, 0.3322, 0.0143], ["Ga", 0.1669, 0.6667, 0.0561], ["Ga", 0.3324, 0.9991, 0.0566], ["Ga", 0.1663, 0.167, 0.0568], ["Ga", 0.3334, 0.5013, 0.0568], ["Ga", 0.4985, 0.8324, 0.0569], ["Ga", 0.5006, 0.3332, 0.0569], ["Ga", 0.6664, 0.6659, 0.0571], ["Ga", 0.8333, 0.0001, 0.0568], ["Ga", 0.6678, 0.167, 0.0564], ["Ga", 0.8334, 0.4991, 0.0557], ["Ga", 0.0, 0.833, 0.0567], ["Ga", 0.9996, 0.3335, 0.0566], ["N", 0.0, 0.5, 0.0706], ["N", 0.1667, 0.8333, 0.0706], ["N", 0.0, 0.0, 0.0706], ["N", 0.1667, 0.3333, 0.0706], ["N", 0.3333, 0.6667, 0.0706], ["N", 0.3333, 0.1667, 0.0706], ["N", 0.5, 0.5, 0.0706], ["N", 0.6667, 0.8333, 0.0706], ["N", 0.5, 0.0, 0.0706], ["N", 0.6667, 0.3333, 0.0706], ["N", 0.8333, 0.6667, 0.0706], ["N", 0.8333, 0.1667, 0.0706], ["Ga", 0.0, 0.5, 0.1133], ["Ga", 0.1667, 0.8333, 0.1133], ["Ga", 0.0, 0.0, 0.1133], ["Ga", 0.1667, 0.3333, 0.1133], ["Ga", 0.3333, 0.6667, 0.1133], ["Ga", 0.3333, 0.1667, 0.1133], ["Ga", 0.5, 0.5, 0.1133], ["Ga", 0.6667, 0.8333, 0.1133], ["Ga", 0.5, 0.0, 0.1133], ["Ga", 0.6667, 0.3333, 0.1133], ["Ga", 0.8333, 0.6667, 0.1133], ["Ga", 0.8333, 0.1667, 0.1133], ["N", 0.1667, 0.6667, 0.1273], ["N", 0.3333, 1.0, 0.1273], ["N", 0.1667, 0.1667, 0.1273], ["N", 0.3333, 0.5, 0.1273], ["N", 0.5, 0.8333, 0.1273], ["N", 0.5, 0.3333, 0.1273], ["N", 0.6667, 0.6667, 0.1273], ["N", 0.8333, 1.0, 0.1273], ["N", 0.6667, 0.1667, 0.1273], ["N", 0.8333, 0.5, 0.1273], ["N", 0.0, 0.8333, 0.1273], ["N", 1.0, 0.3333, 0.1273], ["Ga", 0.1667, 0.6667, 0.17], ["Ga", 0.3333, 1.0, 0.17], ["Ga", 0.1667, 0.1667, 0.17], ["Ga", 0.3333, 0.5, 0.17], ["Ga", 0.5, 0.8333, 0.17], ["Ga", 0.5, 0.3333, 0.17], ["Ga", 0.6667, 0.6667, 0.17], ["Ga", 0.8333, 1.0, 0.17], ["Ga", 0.6667, 0.1667, 0.17], ["Ga", 0.8333, 0.5, 0.17], ["Ga", 0.0, 0.8333, 0.17], ["Ga", 1.0, 0.3333, 0.17], ["N", 0.0, 0.5, 0.184], ["N", 0.1667, 0.8333, 0.184], ["N", 0.0, 0.0, 0.184], ["N", 0.1667, 0.3333, 0.184], ["N", 0.3333, 0.6667, 0.184], ["N", 0.3333, 0.1667, 0.184], ["N", 0.5, 0.5, 0.184], ["N", 0.6667, 0.8333, 0.184], ["N", 0.5, 0.0, 0.184], ["N", 0.6667, 0.3333, 0.184], ["N", 0.8333, 0.6667, 0.184], ["N", 0.8333, 0.1667, 0.184], ["Ga", 0.0, 0.5, 0.2267], ["Ga", 0.1667, 0.8333, 0.2267], ["Ga", 0.0, 0.0, 0.2267], ["Ga", 0.1667, 0.3333, 0.2267], ["Ga", 0.3333, 0.6667, 0.2267], ["Ga", 0.3333, 0.1667, 0.2267], ["Ga", 0.5, 0.5, 0.2267], ["Ga", 0.6667, 0.8333, 0.2267], ["Ga", 0.5, 0.0, 0.2267], ["Ga", 0.6667, 0.3333, 0.2267], ["Ga", 0.8333, 0.6667, 0.2267], ["Ga", 0.8333, 0.1667, 0.2267], ["N", 0.1667, 0.6667, 0.2406], ["N", 0.3333, 1.0, 0.2406], ["N", 0.1667, 0.1667, 0.2406], ["N", 0.3333, 0.5, 0.2406], ["N", 0.5, 0.8333, 0.2406], ["N", 0.5, 0.3333, 0.2406], ["N", 0.6667, 0.6667, 0.2406], ["N", 0.8333, 1.0, 0.2406], ["N", 0.6667, 0.1667, 0.2406], ["N", 0.8333, 0.5, 0.2406], ["N", 0.0, 0.8333, 0.2406], ["N", 1.0, 0.3333, 0.2406], ["H", 0.3333, 1.0, 0.2629], ["H", 0.1667, 0.1667, 0.2629], ["H", 0.3333, 0.5, 0.2629], ["H", 0.5, 0.8333, 0.2629], ["H", 0.6667, 0.6667, 0.2629], ["H", 0.6667, 0.1667, 0.2629], ["H", 0.8333, 0.5, 0.2629], ["H", 0.0, 0.8333, 0.2629], ["H", 1.0, 0.3333, 0.2629], ["N", 0.7458, 0.4515, 0.7526], ["Ti", 0.3432, 0.4019, 0.735], ["Ti", 0.1279, 0.3082, 0.89], ["O", 0.9954, 0.2532, 0.6961], ["O", 0.9633, 0.4088, 0.736], ["O", 0.2568, 0.7719, 0.7138], ["O", 0.9298, 0.1838, 0.8965], ["O", 0.468, 0.4627, 0.7066], ["O", 0.2157, 0.3684, 0.7978], ["O", 0.2142, 0.2289, 0.7173], ["N", 0.3483, 0.6903, 0.6565], ["Ti", 0.8283, 0.7338, 0.7813], ["O", 0.3017, 0.7787, 0.8772], ["O", 0.0001, 0.9865, 0.96], ["O", 0.2392, 0.9138, 0.7595], ["O", 0.6539, 0.3425, 0.8587], ["O", 0.958, 0.8143, 0.9045], ["O", 0.5291, 0.1264, 0.7555], ["O", 0.8061, 0.9406, 0.9175], ["Ti", 0.497, 0.8445, 0.9434], ["Ti", 0.424, 0.59, 0.6799], ["O", 0.7025, 0.6826, 0.7516], ["O", 0.9545, 0.876, 0.8485], ["O", 0.1868, 0.8403, 0.6546], ["Ti", 0.8508, 0.9354, 0.8265], ["Ti", 0.6425, 0.4618, 0.8356], ["O", 0.1732, 0.3588, 0.6499], ["Ti", 0.4407, 0.9631, 0.8798], ["O", 0.839, 0.1341, 0.7577], ["Ti", 0.7988, 0.7817, 0.8836], ["O", 0.0409, 0.4968, 0.9598], ["O", 0.1843, 0.5427, 0.835], ["O", 0.9289, 0.1166, 0.8182], ["Ti", 0.253, 0.5567, 0.7957], ["O", 0.8994, 0.3719, 0.7965], ["N", 0.8811, 0.6676, 0.6498], ["Ti", 0.6533, 0.0987, 0.6781], ["Ti", 0.6458, 0.6505, 0.9452], ["O", 0.4865, 0.9961, 0.6507], ["N", 0.5232, 0.8638, 0.7563], ["O", 0.1118, 0.4783, 0.8984], ["O", 0.7475, 0.029, 0.7013], ["O", 0.4828, 0.9713, 0.7019], ["O", 0.4626, 0.4233, 0.8323], ["Ti", 0.5246, 0.3771, 0.6742], ["O", 0.4917, 0.4905, 0.9606], ["O", 0.6268, 0.8023, 0.9619], ["O", 0.6714, 0.1057, 0.8107], ["O", 0.3325, 0.176, 0.9611], ["Ti", 0.7875, 0.5976, 0.728], ["O", 0.4581, 0.3085, 0.9161], ["Ti", 0.2633, 0.1364, 0.6922], ["O", 0.42, 0.0454, 0.8455], ["Ti", 0.1847, 0.5127, 0.9398], ["Ti", 0.5937, 0.1753, 0.8363], ["O", 0.0237, 0.978, 0.6523], ["O", 0.755, 0.631, 0.8592], ["O", 0.2512, 0.1222, 0.8084], ["Ti", 0.3421, 0.8418, 0.6733], ["O", 0.6446, 0.6655, 0.9074], ["O", 0.5527, 0.9008, 0.9059], ["Ti", 0.4328, 0.9456, 0.7413], ["Ti", 0.5707, 0.3004, 0.7657], ["Ti", 0.1215, 0.7943, 0.7282], ["O", 0.2567, 0.4944, 0.7027], ["O", 0.8552, 0.8095, 0.6998], ["O", 0.4254, 0.6966, 0.805], ["O", 0.6947, 0.847, 0.6515], ["N", 0.7455, 0.9029, 0.8611], ["N", 0.8165, 0.6808, 0.9595], ["O", 0.8771, 0.1563, 0.9604], ["O", 0.343, 0.2118, 0.654], ["O", 0.4316, 0.3396, 0.7602], ["O", 0.1214, 0.8073, 0.8187], ["O", 0.9587, 0.7, 0.7555], ["Ti", 0.7424, 0.0213, 0.8878], ["O", 0.981, 0.9122, 0.7887], ["Ti", 0.8615, 0.2234, 0.7222], ["O", 0.5535, 0.7314, 0.7021], ["O", 0.4993, 0.9919, 0.9612], ["Ti", 0.5352, 0.7262, 0.7727], ["Ti", 0.9555, 0.7116, 0.8394], ["O", 0.6421, 0.0972, 0.87], ["Ti", 0.1049, 0.4129, 0.6778], ["N", 0.4978, 0.5069, 0.6534], ["Ti", 0.8416, 0.186, 0.7946], ["Ti", 0.1582, 0.6091, 0.8676], ["Ti", 0.9871, 0.8209, 0.9433], ["Ti", 0.9502, 0.0955, 0.9339], ["O", 0.132, 0.8179, 0.9597], ["O", 0.7193, 0.8014, 0.8002], ["O", 0.1828, 0.2725, 0.8568], ["Ti", 0.8493, 0.5157, 0.6704], ["O", 0.67, 0.3649, 0.6509], ["O", 0.1441, 0.192, 0.9184], ["O", 0.1442, 0.9396, 0.7044], ["O", 0.3742, 0.558, 0.7588], ["O", 0.7771, 0.1544, 0.6491], ["O", 0.9913, 0.4764, 0.6551], ["Ti", 0.9954, 0.8297, 0.6731], ["Ti", 0.2815, 0.2929, 0.8226], ["O", 0.5995, 0.312, 0.8062], ["O", 0.7344, 0.2528, 0.7014], ["Ti", 0.1629, 0.9478, 0.7936], ["O", 0.9662, 0.6485, 0.7022], ["N", 0.3347, 0.6789, 0.9553], ["Ti", 0.3292, 0.3342, 0.9351], ["O", 0.6288, 0.285, 0.9598], ["O", 0.3034, 0.446, 0.9105], ["O", 0.406, 0.0408, 0.9095], ["O", 0.4372, 0.2102, 0.7023], ["O", 0.1981, 0.3704, 0.9616], ["Ti", 0.946, 0.4962, 0.7668], ["O", 0.8215, 0.6044, 0.8091], ["Ti", 0.7238, 0.8584, 0.6893], ["O", 0.7012, 0.4959, 0.6952], ["O", 0.1374, 0.6023, 0.7757], ["O", 0.9978, 0.6166, 0.8642], ["Ti", 0.475, 0.1817, 0.9383]]}, "definitions": "The barrier for holes is the channel's valence edge less the insulator's, and that for electrons is the insulator's conduction edge less the channel's. By our own rule, the glass's valence edge passes over one filled level for every 20 anions, which in oxides usually puts it 0.2 to 0.7 eV under the highest, and with nitrogen can put it further. Its conduction edge passes over up to as many empty levels that are spread over fewer than ten atoms.", "run_times": ["r²SCAN and HSE06 on the channel's crystal (4 atoms): 11 s on 16 vCPUs (Intel Xeon).", "melt, quench and vibrations of the glass with PET-MAD, 6 runs (105 atoms): 2,280 to 2,873 s each on 4 vCPUs (AMD EPYC).", "r²SCAN relaxation of the glass in the DFT code, 6 runs (105 atoms): 161 to 489 s each on 16 vCPUs (AMD EPYC).", "levels of the glass in the DFT code, once with HSE06 and twice with dielectric-dependent PBE0, 6 runs (105 atoms): 326 to 529 s each on 16 vCPUs (AMD EPYC, Intel Xeon).", "melt and quench of the insulator on the channel with PET-MAD, 10 runs (287 atoms): 618 to 3,534 s each on 16 vCPUs (AMD EPYC, Intel Xeon).", "r²SCAN relaxation of the stack in the DFT code, 10 runs (377 atoms): 411 to 953 s each on 16 vCPUs (AMD EPYC, Intel Xeon)."]}